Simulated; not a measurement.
{"formula": "GaP", "space_group": "F-43m", "property": "point defect", "of": {"defect": "P on Ga's site"}, "method": {"name": "r²SCAN supercell at one k-point, searched from several starting structures in PBEsol, corrected for its size, and set against HSE06's band edges, with the energies of the states that are stable or nearly so from a larger supercell of 128 atoms", "program": "VASP 6.6.1, with our DFT code for the band edges and the permittivity, and pydefect 0.10.1 for the correction", "known_error": "This sort of defect wasn't checked systematically, but donors' levels deeper than 0.1 eV were 0.4 eV from measured ones on average, and anion vacancies' 0.6 eV; formation energies were 0.5 eV off for Schottky and Frenkel pairs, nearly all in halides, and a like calculation of neutral oxygen vacancies was 0.8 eV off; those tests had no larger supercell."}, "notes": ["Only the nearest neighbours are listed, so longer bonds may be left out.", "The remaining notes are on the crystal's structure and ground state.", "The gap in r²SCAN is typically 20 to 30% too narrow, by our tests."], "caution": "Some of these results are doubtful; see the notes after them.", "values": {"host_band_gap_eV": 2.27, "stable_charges": [2, 1, 0, -1], "transition_levels": [{"charges": "+2/+1", "above_valence_band_eV": 0.89, "below_conduction_band_eV": 1.38}, {"charges": "+1/0", "above_valence_band_eV": 1.29, "below_conduction_band_eV": 0.97}, {"charges": "0/-1", "above_valence_band_eV": 1.83, "below_conduction_band_eV": 0.43}], "formation_energy_with_fermi_level_at_valence_band_top_eV": {"+2": -0.07, "+1": 0.82, "0": 2.12, "-1": 3.95, "-2": 6.34, "-3": 9.13}, "formation_energy_with_fermi_level_in_mid_gap_eV": 1.95, "growth_for_these_energies": {"favours_the_defect": "most", "chemical_potentials_from_elements_at_0_K_eV": {"P": 0.0, "Ga": -1.05}, "in_equilibrium_with": ["elemental P"]}, "opposite_growth": {"chemical_potentials_from_elements_at_0_K_eV": {"P": -1.05, "Ga": 0.0}, "in_equilibrium_with": ["elemental Ga"], "adds_to_formation_energy_eV": 2.1}, "unpaired_electrons": {"+2": 0, "+1": 1, "0": 0, "-1": 1}, "capture_of_a_carrier": {"charge_before": 0, "captures": "hole", "zero_phonon_line_eV": 1.29, "relaxation_energy_eV": 0.26, "mean_phonon_energy_meV": 34, "huang_rhys_factor": 7.8, "classical_barrier_to_nonradiative_capture_eV": 1.0, "emission_peak_if_radiative_eV": 1.03, "emission_width_at_300_K_eV": 0.29}}, "structure": {"cell": {"a": 5.452}, "sites": [["Ga", "4a", 0, 0, 0], ["P", "4c", 0.25, 0.25, 0.25]], "relaxed_in": "r²SCAN", "starting_structure": "a measured one from the Crystallography Open Database"}, "ground_state": {"method": "r²SCAN", "program": "our DFT code", "energy_above_hull_meV_per_atom": 0, "magnetic_order": "none"}, "notes_on_the_results": {"notes": ["Charges from +2 to −4 were calculated, in a supercell of 54 atoms whose images lie 11.6 Å apart. There, at one mean-value k-point, away from Γ, VASP relaxed 23 defect structures with PBEsol, and then, with r²SCAN, the best at each charge that the defect held. A relaxation stops, often at its first step in the second functional, once it is predicted to gain under 4 meV more in the first or 8 meV in the second, and that gain is counted. One that runs out of steps may have up to 50 meV left. The size correction (after Kumagai and Oba) uses a static permittivity of 11.4.", "Aligned by the mean electrostatic potential, HSE06's valence-band top lies 0.25 eV below r²SCAN's, and its conduction-band bottom 0.16 eV above r²SCAN's, whose gap is 1.85 eV with the supercell's settings. Unless it is said below, a deep level stays put while those edges move, so its depth changes by that edge's shift.", "With r²SCAN, VASP also relaxed the states that are stable or nearly so in a larger supercell, of 128 atoms whose images lie 15.4 Å apart, and corrected them likewise. That changed their energies by −0.05 eV at +2, +0.10 eV at +1, +0.18 eV at 0, +0.13 eV at −1 and +0.12 eV at −2. The results include those changes, while the structures, the relaxation that follows a capture and any other state's energy are the first cell's. Counting from the valence-band top, the first cell alone gave (+2/+1) at 0.74 eV; (+1/0) at 1.21 eV; (0/−1) at 1.89 eV. A still larger cell might move (+2/+1) by up to as much again, either way.", "At a charge of +2, it has 4 P at 2.26 Å, where Ga had 4 P at 2.36 Å. At a charge of +1, with one unpaired electron and 69% of the atoms' spin on three P, it has 4 P at 2.27 to 2.35 Å, where Ga had 4 P at 2.36 Å. At a charge of 0, it has 4 P at 2.31 to 2.45 Å, where Ga had 4 P at 2.36 Å. At a charge of −1, with one unpaired electron and 42% of the atoms' spin on one P, it has 3 P at 2.25 to 2.31 Å, where Ga had 4 P at 2.36 Å, and lies 1.0 Å off the site.", "At a charge of 0 the defect can capture a hole from the valence-band top, which frees 1.29 eV. The atoms then move, by 2.4 amu^½ Å in mass-weighted distance, and give 0.26 eV to phonons, so the emission peaks at 1.03 eV. Of that relaxation, 0.03 eV is the correction for the cell's size, mostly for the ions' polarisation beyond it. The motion and its forces are only those within the cell. By the forces that set off that motion, the phonons' mean energy is 34 meV, and so the Huang–Rhys factor is 7.8. That makes the band 0.22 eV wide at half its height in the cold, and 0.29 eV at 300 K. The two states' parabolas cross 1.0 eV up, which is the classical barrier to capture without light. Any error in HSE06's gap passes into these energies. Stiff modes rule the phonons' mean energy, so the Huang–Rhys factor is a lower bound. In our tests in GaN, this method's emission peaks were 0.15 to 0.9 eV too low.", "With the Fermi level at the valence-band top, the formation energy is 12.19 eV at a charge of −4. By these runs that charge is never stable, and in a larger cell the defect may not keep it.", "With the Fermi level less than 0.03 eV above the valence-band top its energy is below zero, so it would form until it had pushed the Fermi level back."]}, "run_times": {"this_property": ["Our DFT code, r²SCAN single point (2 atoms, 6×6×6 k-mesh): 5 s on 4 vCPUs (Intel Xeon).", "Our DFT code, HSE06 single point with band energies (2 atoms, 6×6×6 k-mesh, bands at 2 k-points): 8 s on 16 vCPUs (AMD EPYC).", "Our DFT code, r²SCAN single point with band energies (2 atoms, 432 k-points, bands at 4 k-points): 2 s on 4 vCPUs (AMD EPYC 9R45).", "Our DFT code, r²SCAN DFPT Γ-point phonons, permittivity and Born charges with their ground state (2 atoms, 7×7×7 k-mesh, 12×12×12 k-mesh for the density and further k-points of its own for the field's response): 9 s on 4 vCPUs (Intel Xeon 6975P-C).", "pydefect, finite-size charge corrections, 31 runs: 2 to 4 s each on 4 vCPUs, summing to 69 s.", "Its runs, timed or not, include those on the perfect crystal, and any on an element, but not those behind its hull of competing phases."]}}